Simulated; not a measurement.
{"formula": "IrZn2", "space_group": "I4/mmm", "property": "orbital make-up of the electronic states", "method": {"name": "r²SCAN, with Löwdin's projections of the states", "program": "our DFT code", "known_error": "In our tests on 61 crystals, our DFT code and VASP agreed within 0.05 eV on a centre and 1 point on a share nine times in ten, but another choice of orbitals often changes a share by 10 to 60% of itself, and typically moves a centre by 0.1 eV, or by 0.3 for an early metal's d and 0.7 for a metal's p."}, "notes": ["Our DFT code projects the states on free atoms' orbitals, made orthogonal by Löwdin's method, and our own script averages over energy, so counts and shares are approximate.", "A shell's centre is the mean energy of the middle 80% of its filled states, over all its element's atoms, and its marks are the means around their 10% and 90% points. Its count includes its share of the bonds, so a formally empty shell has one too.", "In our tests against measurement (in arXiv:1505.05245 and arXiv:2007.11150), r²SCAN put the d states of Zn and Cd 1.6 to 3.2 eV too high.", "Energies are from the Fermi level, and states are counted down to −12 eV, or −17 for Zn 3d. A shell may have gaps between its marks, so its centre is a mean and needn't be a level. Weight in a distant band can pull a mark far out, and the centre too.", "Densities of states are of both spins, and are converged to about 5%, except beside narrow peaks and in dips. Those at the Fermi level are averaged over about 0.1 eV, so beside a steep edge they take in its tail.", "These states are calculated without spin–orbit coupling, which would split Ir 5d."], "caution": "Some of these results are doubtful; see the notes after them.", "structure": {"cell": {"a": 3.075, "c": 8.621}, "sites": [["Ir", "2a", 0, 0, 0], ["Zn", "4e", 0, 0, 0.3348]], "relaxed_in": "r²SCAN", "starting_structure": "a calculated one from the Alexandria database"}, "values": {"filled_shells": {"Ir 5d": {"electrons_per_atom": 8.5, "centre_eV": -2.6, "lower_mark_eV": -5.8, "upper_mark_eV": -1.0}, "Zn 3d": {"electrons_per_atom": 10.0, "centre_eV": -7.42, "lower_mark_eV": -8.0, "upper_mark_eV": -6.6}}, "states_at_the_fermi_level_per_eV_per_atom": 0.23, "mean_states_per_eV_per_atom_in_ranges_from_the_fermi_level": {"−1.5 to 0 eV": 0.6, "−0.3 to 0 eV": 0.26, "0 to 0.3 eV": 0.22, "0 to 1.5 eV": 0.32}, "shares_at_the_fermi_level_percent": {"Ir 5d": 39, "Zn 3d": 3, "the rest": 58}, "states_at_the_fermi_level_per_eV_per_atom_of_its_element": {"Ir 5d": 0.27, "Zn 3d": 0.011}}, "ground_state": {"method": "r²SCAN", "program": "our DFT code", "energy_above_hull_meV_per_atom": 68, "magnetic_order": "none"}, "notes_on_the_results": {"notes": ["Within 1.5 eV of the Fermi level the density of states, per eV and atom and averaged over about 0.1 eV, is highest (1.12) at the lower end of that range. Within 1.5 eV of the Fermi level it is lowest (0.19) at +0.70 eV.", "The rest of the states lies in shells that aren't named, such as most elements' outer s, or in no orbital, as between the atoms. At the Fermi level it is so large that the named shells are a poor description. Most metals' empty p shells aren't projected on, so their neighbours' counts and shares take in part of that weight.", "The remaining notes are on the crystal's structure and ground state.", "Another structure of this formula, one from OQMD in space group Cmcm, lies 62 meV per atom below the crystal."]}, "run_times": {"this_property": ["Our DFT code, r²SCAN single point with density of states (3 atoms, 12×12×12 k-mesh, 23×23×23 k-mesh for the density of states): 37 s on 4 vCPUs (Intel Xeon)."]}}